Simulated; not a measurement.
{"formula": "CaSn4", "space_group": "Imma", "property": "plasma frequency and Fermi velocity", "method": {"name": "r²SCAN", "program": "The DFT code and BoltzTraP2 26.3.1", "known_error": "In our tests on 28 metals, its plasma frequencies missed the measured ones by 13% in the median and were mostly too high, most of all in the magnets Fe and FeSn, at 1.7 and 2.6 times the measured."}, "notes": ["BoltzTraP2 interpolated the bands from 2349 irreducible k-points. The sums over the Fermi surface are at 300 K, without spin–orbit coupling. The plasma frequency is Drude's, unscreened. All electrons are taken to have one mean free path λ, which isn't calculated. Correlations that make electrons heavier are left out.", "The remaining notes are on the crystal's structure and ground state.", "r²SCAN puts grey tin, the reference for Sn, about 0.1 eV per atom too far below white tin, the metal (against the real difference in Mehl et al., arXiv:2010.07168). So a metal's formation energy can be about 0.1 eV too high for each Sn atom, as our fit to measured intermetallics also finds, with a wide scatter. That changes its energy above the hull only where elemental Sn is a competing phase."], "caution": "The crystal's structure or ground state is in some doubt; see the notes after the results.", "values": {"plasma_frequency_eV": 5.56, "rms_fermi_velocity_1e5_m_per_s": 8.47, "resistivity_times_mean_free_path_1e-16_ohm_m2": 14.5, "lowest_plasma_frequency_eV": 3.83, "highest_plasma_frequency_eV": 6.27, "resistivity_times_mean_free_path_along_best_axis_1e-16_ohm_m2": 11.9, "resistivity_times_mean_free_path_along_worst_axis_1e-16_ohm_m2": 25.7}, "structure": {"cell": {"a": 4.783, "b": 6.715, "c": 17.099}, "sites": [["Ca", "4e", 0, 0.25, 0.3855], ["Sn", "4a", 0, 0, 0], ["Sn", "4e", 0, 0.25, 0.5869], ["Sn", "8h", 0, 0.031, 0.8075]], "relaxed_in": "r²SCAN", "starting_structure": "a calculated one from the Alexandria database"}, "ground_state": {"method": "r²SCAN", "program": "dft", "energy_above_hull_meV_per_atom": 104, "magnetic_order": "none"}, "notes_on_the_results": {"notes": ["The plasma frequency is 6.27 eV along c, 6.23 along a and 3.83 along b, with a root mean square of 5.56. On their own k-mesh, these sums have 0.45 states per eV and atom at the Fermi level.", "The resistivity times λ is 11.9 × 10⁻¹⁶ Ω m² along a, 11.9 along c and 25.7 along b, with a harmonic mean of 14.5.", "The remaining notes are on the crystal's structure and ground state.", "Another structure of this formula, one built by analogy in space group Cmcm, lies 27 meV per atom below the crystal."]}, "run_times": {"this_property": ["r²SCAN single point with band energies, 9 runs (10 atoms, 200 k-points): from 10 s (bands at 65 k-points) to 77 s (bands at 2,349 k-points) on 16 vCPUs, summing to 4.0 min.", "BoltzTraP2, band interpolation and Boltzmann transport, 5 runs (10 atoms, 6 bands): from 8 s (65 irreducible k-points) to 37 s (2,349 irreducible k-points) on 4 vCPUs (Intel Xeon), summing to 75 s.", "Together these used 69 vCPU-minutes."]}}